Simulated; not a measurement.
{"formula": "Zr2Pt2GaSb", "space_group": "I-42d", "property": "point defect", "of": {"defect": "Ge on Sb's site"}, "method": {"name": "HSE06 supercell at one k-point, with the atoms held where r²SCAN left them after a search in PBEsol, and corrected for its size", "program": "VASP 6.6.1, with our DFT code for the band gap and the permittivities, and pydefect 0.10.1 for the correction"}, "notes": ["Charges from +1 to −1 were calculated, in a supercell of 60 atoms whose images lie 11.8 Å apart. There, at one mean-value k-point, away from Γ, VASP relaxed eight defect structures with PBEsol, and then, with r²SCAN, the best at each charge that the defect held. A relaxation stops, often at its first step in the second functional, once it is predicted to gain under 4 meV more in the first or 8 meV in the second, and that gain is counted. One that runs out of steps may have up to 50 meV left. The size correction (after Kumagai and Oba) uses a static permittivity of 20.", "This method can miss carriers that trap themselves on low-spin Co in its oxides, so it may miss one on Pt here, and a shallow level may in truth be deep.", "Only the nearest neighbours are listed, so longer bonds may be left out.", "A shallow level's depth isn't the hybrid's own, since the model takes its mass and permittivity from the study in r²SCAN.", "The remaining notes are on the crystal's structure and ground state.", "In an intermetallic compound, boride, carbide or silicide of a transition metal, the gap in r²SCAN can be too wide as well as too narrow.", "With spin–orbit coupling a gap in r²SCAN is usually too narrow, so it needn't be nearer the real one than the gap without."], "caution": "Some of these results are doubtful; see the notes after them.", "values": {"host_band_gap_eV": 1.4, "stable_charges": [0, -1], "transition_levels": [{"charges": "0/-1", "above_valence_band_eV": 0.04, "below_conduction_band_eV": 1.36, "kind": "shallow acceptor"}]}, "structure": {"cell": {"a": 6.292, "c": 12.567}, "sites": [["Zr", "8c", 0, 0, 0.2446], ["Pt", "8d", 0.2443, 0.25, 0.125], ["Ga", "4a", 0, 0, 0], ["Sb", "4b", 0, 0, 0.5]], "relaxed_in": "r²SCAN", "starting_structure": "a calculated one from the Open Quantum Materials Database"}, "ground_state": {"method": "r²SCAN", "program": "our DFT code", "energy_above_hull_meV_per_atom": 0, "magnetic_order": "none"}, "notes_on_the_results": {"notes": ["VASP then ran HSE06 on two of the defect's structures and on the perfect cell, with the atoms held. Those are the states that were stable in r²SCAN or might become so, and the hybrid hasn't tested any other charge. The valence-band top is the perfect cell's highest level, moved by r²SCAN's step from its k-point to the true top, and the gap of 1.4 eV is HSE06's by our DFT code. These values leave out spin–orbit coupling, which narrows the ground state's gap by 0.13 eV.", "As the Fermi level rises through the gap, the defect's charge goes from 0 to −1. (0/−1) is shallow: no deeper state of its hole was found, and a hydrogen-like model with a calculated band mass of 1.2 free-electron masses binds it by roughly 0.04 eV. No positive state was found to be stable in the gap.", "Counting from the valence-band top, the study from r²SCAN's energies, in the same gap, has (0/−1) shallow, about 0.04 eV from the valence-band top by a hydrogen-like model.", "At a charge of −1, it has 4 Pt at 2.70 Å and 6 Zr at 3.09 to 3.16 Å, where Sb had 4 Pt at 2.74 Å and 6 Zr at 3.15 to 3.21 Å.", "In HSE06 some of the charge is in a band at a charge of 0, so that state is left out.", "These further numbers aren't settled. A state at a charge of 0 isn't counted, since some of the charge is in a band. If it is counted, then by HSE06's own states, at 0 and −1, (0/−1) lies 0.11 eV above the valence-band top. The energy of so spread a hole depends on the cell. At its one k-point, the perfect crystal's highest filled level lies 0.11 eV below the valence-band top, and the hole gains up to 0.11 eV by exchange with itself."], "on_the_method": {"known_error": "Only two deep acceptors' levels were checked, which were 0.06 and 0.13 eV deeper than measured."}}, "run_times": {"this_property": ["Our DFT code, r²SCAN single point (12 atoms, 36 k-points): 10 s on 4 vCPUs (AMD EPYC).", "Our DFT code, HSE06 single point with band energies (12 atoms, 75 k-points, bands at 2 k-points): 2.3 min on 16 vCPUs (AMD EPYC).", "Our DFT code, r²SCAN single point with band energies (12 atoms, 75 k-points, bands at 4 k-points): 13 s on 4 vCPUs (AMD EPYC).", "Our DFT code, r²SCAN DFPT Γ-point phonons, permittivity and Born charges with their ground state (12 atoms, 5×5×5 k-mesh, further k-points of its own for the field's response): 69 s on 16 vCPUs (AMD EPYC).", "pydefect, finite-size charge corrections, 8 runs: 2 to 3 s each on 4 vCPUs (AMD EPYC), summing to 20 s.", "Its runs, timed or not, include those on the perfect crystal, and the semilocal search for the defect's structures."]}}